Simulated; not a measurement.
{"formula": "LaYS3", "space_group": "P2_1/m", "property": "dielectric response", "method": {"name": "r²SCAN perturbation theory, at 0 K", "program": "dft", "known_error": "In our tests against measurements, in r²SCAN, electronic permittivities of main-group and closed-shell compounds were typically 4% too high (65 crystals), and static ones under 20 were 4% off (85, mostly measured at room temperature)."}, "notes": ["In our tests on crystals that have gaps under 1.5 eV and no Pb or Bi, the electronic permittivity was up to 40% off.", "The indices and the reflectance, at normal incidence, hold well below the gap and above the vibrations, and the polarisability is by Clausius and Mossotti's relation. A single permittivity is a mean over directions, and the single index and the reflectance follow from the mean electronic permittivity. The principal indices are listed lowest first, and the birefringence is their spread.", "Tensors have x along a and y in the plane of a and b, and a Born tensor is that of the atom at its site's listed position, with a row for each direction of the field. An element's sites are numbered in the structure's order.", "The listed frequencies are harmonic, at Γ and transverse, with each degenerate set given once. Stability away from Γ wasn't calculated.", "The remaining notes are on the crystal's structure and ground state.", "The gap in r²SCAN is typically 20 to 30% too narrow, by our tests."], "caution": "Some of these results are doubtful; see the notes after them.", "values": {"static_permittivity": 19.3, "electronic_permittivity": 6.63, "ionic_permittivity": 12.7, "refractive_index": 2.57, "principal_refractive_indices": [2.566, 2.572, 2.586], "birefringence": 0.02, "reflectance_below_the_gap": 0.194, "electronic_polarisability_Å3_per_formula_unit": 18.6, "static_permittivity_tensor": [[20.7, 0, 3.1], [0, 18.2, 0], [3.1, 0, 19.0]], "electronic_permittivity_tensor": [[6.69, 0, 0], [0, 6.62, 0], [0, 0, 6.58]], "born_charges_e": [{"site": "La1", "mean": 4.25, "tensor": [[4.07, 0, -0.17], [0, 4.38, 0], [-0.32, 0, 4.31]]}, {"site": "La2", "mean": 4.15, "tensor": [[4.15, 0, 0.13], [0, 4.25, 0], [0.12, 0, 4.05]]}, {"site": "La3", "mean": 4.04, "tensor": [[3.97, 0, -0.19], [0, 4.11, 0], [-0.09, 0, 4.03]]}, {"site": "La4", "mean": 4.22, "tensor": [[4.08, 0, -0.02], [0, 4.48, 0], [-0.02, 0, 4.11]]}, {"site": "Y1", "mean": 3.95, "tensor": [[4.03, 0, -0.06], [0, 4.19, 0], [-0.45, 0, 3.62]]}, {"site": "Y2", "mean": 3.75, "tensor": [[3.9, 0, 0.01], [0, 3.68, 0], [0.03, 0, 3.69]]}, {"site": "Y3", "mean": 3.86, "tensor": [[3.41, 0, 0.01], [0, 4.23, 0], [0.16, 0, 3.95]]}, {"site": "Y4", "mean": 3.71, "tensor": [[3.74, 0, 0.01], [0, 3.72, 0], [0.18, 0, 3.67]]}, {"site": "S1", "mean": -2.66, "tensor": [[-2.25, 0, -0.31], [0, -2.49, 0], [-0.12, 0, -3.26]]}, {"site": "S2", "mean": -2.69, "tensor": [[-2.94, 0, -0.34], [0, -2.75, 0], [-0.28, 0, -2.39]]}, {"site": "S3", "mean": -2.76, "tensor": [[-3.25, 0, 0.07], [0, -2.07, 0], [0.09, 0, -2.96]]}, {"site": "S4", "mean": -2.55, "tensor": [[-2.76, 0, 0.32], [0, -2.32, 0], [0.15, 0, -2.59]]}, {"site": "S5", "mean": -2.65, "tensor": [[-2.77, 0, 0.45], [0, -2.57, 0], [0.39, 0, -2.61]]}, {"site": "S6", "mean": -2.69, "tensor": [[-3.07, 0, -0.11], [0, -2.93, 0], [-0.12, 0, -2.05]]}, {"site": "S7", "mean": -2.7, "tensor": [[-2.68, 0, 0.59], [0, -2.96, 0], [0.42, 0, -2.45]]}, {"site": "S8", "mean": -2.61, "tensor": [[-2.72, 0, -0.14], [0, -3.07, 0], [-0.18, 0, -2.03]]}, {"site": "S9", "mean": -2.64, "tensor": [[-2.59, 0, 0.42], [0, -2.98, 0], [0.24, 0, -2.34]]}, {"site": "S10", "mean": -2.7, "tensor": [[-2.05, 0, -0.03], [0, -2.99, 0], [0.1, 0, -3.05]]}, {"site": "S11", "mean": -2.6, "tensor": [[-2.03, 0, -0.19], [0, -2.96, 0], [-0.07, 0, -2.81]]}, {"site": "S12", "mean": -2.69, "tensor": [[-2.24, 0, -0.46], [0, -2.95, 0], [-0.25, 0, -2.89]]}], "infrared_active_frequencies_cm-1": [37, 45, 58, 63, 68, 70, 76, 78, 82, 83, 89, 90, 97, 99, 112, 130, 132, 140, 144, 145, 151, 155, 157, 162, 169, 174, 177, 179, 180, 187, 190, 192, 195, 198, 205, 213, 218, 218, 223, 225, 229, 238, 239, 242, 250, 256, 269, 272, 276, 288, 292, 299, 302, 313, 323, 331, 336], "permittivity_that_each_adds": [0.45, 0.0, 1.42, 0.07, 0.04, 0.0, 0.03, 0.03, 0.0, 0.05, 0.13, 0.0, 0.07, 0.02, 0.36, 0.06, 0.35, 0.03, 0.14, 0.32, 0.19, 0.1, 0.0, 0.31, 0.5, 0.24, 0.16, 0.4, 0.53, 0.89, 0.42, 0.9, 0.75, 0.89, 0.91, 0.03, 0.15, 0.18, 0.06, 0.17, 0.44, 0.09, 0.05, 0.02, 0.06, 0.21, 0.08, 0.01, 0.11, 0.09, 0.01, 0.01, 0.02, 0.04, 0.03, 0.01, 0.02], "other_optical_frequencies_cm-1": [38, 46, 60, 65, 74, 76, 77, 79, 82, 85, 85, 89, 96, 96, 101, 103, 120, 125, 126, 141, 144, 151, 152, 157, 161, 169, 171, 176, 179, 181, 189, 193, 195, 205, 207, 210, 212, 212, 214, 225, 225, 228, 233, 233, 236, 250, 250, 253, 255, 256, 269, 272, 276, 289, 297, 300, 308, 316, 337, 346], "highest_polar_longitudinal_frequency_cm-1": 349}, "structure": {"cell": {"a": 11.136, "b": 4.028, "c": 21.773, "beta": 101.27}, "sites": [["La", "2e", 0.0912, 0.25, 0.364], ["La", "2e", 0.1998, 0.25, 0.0369], ["La", "2e", 0.309, 0.25, 0.2332], ["La", "2e", 0.698, 0.25, 0.2668], ["Y", "2e", 0.03, 0.25, 0.8502], ["Y", "2e", 0.1799, 0.25, 0.5462], ["Y", "2e", 0.4469, 0.25, 0.9165], ["Y", "2e", 0.523, 0.25, 0.5876], ["S", "2e", 0.0372, 0.25, 0.2297], ["S", "2e", 0.1249, 0.25, 0.663], ["S", "2e", 0.255, 0.25, 0.8233], ["S", "2e", 0.3636, 0.25, 0.4644], ["S", "2e", 0.453, 0.25, 0.134], ["S", "2e", 0.4935, 0.25, 0.7202], ["S", "2e", 0.6438, 0.25, 0.0137], ["S", "2e", 0.6575, 0.25, 0.4016], ["S", "2e", 0.7484, 0.25, 0.6732], ["S", "2e", 0.795, 0.25, 0.8649], ["S", "2e", 0.914, 0.25, 0.5363], ["S", "2e", 0.9423, 0.25, 0.0565]], "relaxed_in": "r²SCAN", "starting_structure": "a calculated one from the Materials Project"}, "ground_state": {"method": "r²SCAN", "program": "dft", "energy_above_hull_meV_per_atom": 0, "magnetic_order": "none"}, "notes_on_the_results": {"notes": ["The k-mesh may be coarse for the vibrations. It wasn't refined further, since a small error in their forces would change the static permittivity by under 4%.", "The least direct gap is only 1.11 eV in r²SCAN, whose gaps are usually too narrow, so the electronic permittivity and the figures that grow with it may be too large. In our tests r²SCAN's ε∞ was 7% above measurement in GaAs, but 29% in Cu₂O, whose band edge has d states.", "Of the 12.7 that the ions add to the mean permittivity, 1.42 comes from the vibration at 58 cm⁻¹ (kinetic energy 37% La, 32% S and 31% Y). The lowest vibration that adds 0.1 or more is at 37 cm⁻¹ (35% La, 33% Y and 32% S), and adds 0.45. The polar vibrations' mean frequency, weighted by what each adds and taken over inverse squares, is 105 cm⁻¹.", "The lowest optical vibration's kinetic energy is 35% La, 33% Y and 32% S, and the highest one's 84% S and 11% Y.", "The structure's symmetry forbids piezoelectricity."]}, "run_times": {"this_property": ["r²SCAN DFPT Γ-point phonons, permittivity and Born charges with their ground state (40 atoms, 24 k-points, further k-points of its own for the field's response): 13 min on 16 vCPUs (Intel Xeon)."]}}